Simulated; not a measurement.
{"fragment": "CH3CH2CH2CH2", "formula": "C4H9", "face": "NiAl(110)", "about": "Part of a network of reactions for the thermal atomic layer deposition of NiAl on itself. The slab was cut from the crystal at rev-vdW-DF2's lattice (a = 2.881 Å), and is 6.2 Å thick, with its lowest 50% of atoms held and Al and Ni outermost. In rev-vdW-DF2 it had the lowest surface energy of 8 endings of 5 low-index faces that aren't polar, each in its smallest cell, at chemical potentials midway between those of the film's equilibria with its two neighbouring solids. In rev-vdW-DF2's tests of this slab with Cl, CO and an adatom, a finer k-mesh than the energies' moved an energy of adsorption by up to 0.02 eV (1.2%), a wider cell (where the site was the same) by 0.01 eV (1.1%), and more held layers by 0.04 eV (2.9%), where the percentages are of those energies' mean size.", "method": "Plane-wave PAW DFT. rev-vdW-DF2 made the structures and vibrations, from starts that learned potentials proposed, and r²SCAN+rVV10, optB88-vdW and RPBE are single points on those structures. optB88-vdW is close kin to rev-vdW-DF2, so their agreement shows little, and RPBE has no dispersion, so it binds large fragments too weakly. A star marks what is adsorbed. Each fragment is alone in its cell on a clean face, where a film that grows is crowded and rough. Energies are electronic, with no zero-point energy unless they say so. The slab is Al32Ni32, with its lowest 32 atoms held, in a cell of 0.94 nm² by 25 Å, with a dipole correction. Its k-mesh is 2×2 shifted for structures and 3×3 for energies, which are extrapolated from a Gaussian smearing of 0.2 eV. Each energy had a search for lower electronic states. rev-vdW-DF2's also tested for a magnet, and the other methods have spin only where it found one. Free molecules and solids were relaxed in rev-vdW-DF2 too, in cells and meshes of their own, and each method has one cutoff for them and the slab. Atoms count as bonded within 1.22 times the sum of their covalent radii plus 0.1 Å, and hollows of different stacking aren't told apart. Wavenumbers are with the slab held still, so by the reduced mass the stretch of a bond to one of its atoms is too low, by up to about half where that atom is much the lighter.", "search": "The learned potential PET-MAD relaxed 56 starts, which were made by docking it at random sites. It then tried 32 changes to the lowest. Another learned potential relaxed 96 more starts. DFT relaxed 5 of the proposed structures.", "known_errors": ["Against 9 binding energies of H, O and small molecules on Ru, Rh and Ir, derived from measurements, the mean absolute error was 0.33 eV (29% of the mean size) in rev-vdW-DF2, 0.49 (43%) in r²SCAN+rVV10, 0.33 (29%) in optB88-vdW and 0.29 (25%) in RPBE. In rev-vdW-DF2, all of them were too strong. RPBE's error is mostly that of NH₃ and two alkanes, which it binds too weakly or not at all. In rev-vdW-DF2, 7 differences between them of over 0.2 eV (0.61 on average) were 25% off, and 100% had the right sign. So rev-vdW-DF2 missed our pass mark (0.2 eV and 25%, with differences under 50% off and 85% right in sign). Trends between faces are barely tested. No measured case had a halogen, a precursor or a large ligand, or was on Mo or a compound.", "A random 75 early fragments were searched again, about three times as hard and from another seed. In rev-vdW-DF2 that found a state over 0.1 eV lower (3% of a mean formation energy) in 6 of them, by at most 0.8 eV. The larger ones among them had had about 50 to 65 starts on PET-MAD, where later ones have 112."], "formation_energy_eV": {"reaction": "4 CH4(g) → CH3CH2CH2CH2* + 3.5 H2(g)", "rev-vdW-DF2": 2.64, "r²SCAN+rVV10": 2.86, "optB88-vdW": 2.59, "RPBE": 3.94, "range": "1.35 eV, 45% of their mean size (0.27 eV without RPBE)", "signs": "agree"}, "in_rev-vdW-DF2": {"bonded": "C to 1 Al", "bonds_to_the_slab_Å": {"C1–Al(s)": [2.1]}, "own_bonds_Å": {"C1–C4": 1.54, "C4–C7": 1.53, "C7–C10": 1.52}, "bader_charge_e": -0.66, "bader_charges_e": {"C1": -0.63, "C4": 0.05, "C7": 0.04, "C10": 0.02}, "work_function_eV": {"clean": 4.89, "with_it": 4.45}, "largest_move_of_a_slab_atom_Å": 0.12, "poses_and_their_eV_above_it_on_the_structures_mesh": [["C to 1 Al", 0.0], ["C to 1 Al", 0.05], ["C to 1 Al and 1 Ni", 0.06]], "structure_Å": "C1 0.00 0.00 1.87; H2 -1.12 0.18 1.79; H3 0.34 0.97 2.28; C4 0.18 -1.14 2.89; H5 -0.33 -0.85 3.83; H6 -0.36 -2.04 2.54; C7 1.63 -1.52 3.21; H8 2.08 -1.97 2.30; H9 1.62 -2.33 3.96; C10 2.49 -0.36 3.68; H11 3.50 -0.71 3.97; H12 2.05 0.13 4.56; H13 2.63 0.40 2.90; Al(s) 1.14 -0.11 0.12"}, "run_times": ["a search for a fragment's poses with the learned potential PET-MAD (77 atoms): 211 s on 16 vCPUs (AMD EPYC).", "relaxations with a learned potential, and not DFT (77 atoms): 12 s on one shared H100.", "rev-vdW-DF2 relaxation of a slab, 6 runs (64 to 77 atoms): 23 to 161 s each on 16 vCPUs (AMD EPYC).", "rev-vdW-DF2 single point on a slab, with a search for lower electronic states, 3 runs (64 to 77 atoms): 12 to 166 s each on 16 vCPUs (AMD EPYC).", "r²SCAN+rVV10 single point on a slab, with a search for lower electronic states, 2 runs (64 to 77 atoms): 68 to 114 s each on 16 vCPUs (AMD EPYC).", "optB88-vdW single point on a slab, with a search for lower electronic states, 2 runs (64 to 77 atoms): 25 to 38 s each on 16 vCPUs (AMD EPYC).", "RPBE single point on a slab, with a search for lower electronic states, 2 runs (64 to 77 atoms): 17 to 20 s each on 16 vCPUs (AMD EPYC).", "rev-vdW-DF2 force constants of an adsorbate by finite differences in the DFT code, 3 runs (77 atoms): 183 to 258 s each on 16 vCPUs (AMD EPYC)."]}